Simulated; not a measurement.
{"formula": "Nb5Ir7", "space_group": "Pmm2", "property": "Bader charges", "method": {"name": "r²SCAN, with Bader's analysis of the density", "program": "our DFT code", "known_error": "In our tests on over 100 crystals, our DFT code's and VASP's mean charges of an element differed by 0.01 e in the median, and by about 0.3 e at most, in perchlorates, where our DFT code's match a calculation with all the electrons."}, "notes": ["Sites are numbered by element in the order of the structure's list, and are given only where an element's atoms differ by 0.05 e or more.", "A Bader charge is not an oxidation state: in a salt it's usually smaller, and in an alloy it also counts how the atoms share the space.", "Our own script averages the atoms' charges, and gives any maximum of the density on a bond between two like atoms of a non-metal or metalloid to those atoms.", "Electrons between the atoms, as in an electride, count as an atom's unless the density has a maximum there.", "The values leave out spin–orbit coupling."], "values": {"mean_charges_e": {"Nb": 1.29, "Ir": -0.92}, "charges_of_unlike_sites_e": {"Nb1": 1.26, "Nb2": 1.25, "Nb3": 1.33, "Ir1": -0.28, "Ir2": -1.29, "Ir3": -0.63, "Ir4": -1.22, "Ir5": -0.9}, "mean_basin_volumes_Å3": {"Nb": 12.4, "Ir": 17.8}}, "structure": {"cell": {"a": 2.826, "b": 13.703, "c": 4.829}, "sites": [["Nb", "1a", 0, 0, 0], ["Nb", "2g", 0, 0.166, 0.3789], ["Nb", "2g", 0, 0.3404, 0.7411], ["Ir", "1b", 0, 0.5, 0.0731], ["Ir", "1c", 0.5, 0, 0.5103], ["Ir", "1d", 0.5, 0.5, 0.5588], ["Ir", "2h", 0.5, 0.1701, 0.875], ["Ir", "2h", 0.5, 0.3365, 0.2263]], "relaxed_in": "r²SCAN", "starting_structure": "a calculated one from the Materials Project"}, "ground_state": {"method": "r²SCAN", "program": "our DFT code", "energy_above_hull_meV_per_atom": 96, "magnetic_order": "none"}, "run_times": {"this_property": ["Our DFT code, r²SCAN single point with Bader charges (12 atoms, 486 k-points): 15 s on 16 vCPUs (AMD EPYC)."]}}